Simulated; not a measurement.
{"formula": "Ba2LaInSe4", "space_group": "P2/m", "property": "band gap under pressure", "method": {"name": "r²SCAN+rVV10, from cells of slightly less and more volume with the shape and atoms relaxed, at 0 K", "program": "dft", "known_error": "In our tests of r²SCAN on nine mostly stiff crystals without moments, the gap's dE/d ln V was on average 1.0 eV from the measured one and its dE/dP 7 meV per GPa, though a soft crystal's error per GPa can be many times that."}, "caution": "The crystal's structure or ground state is in some doubt; see the notes after the results.", "structure": {"cell": {"a": 7.658, "b": 4.544, "c": 8.048, "beta": 108.99}, "sites": [["Ba", "1a", 0, 0, 0], ["Ba", "1f", 0, 0.5, 0.5], ["La", "1e", 0.5, 0.5, 0], ["In", "1g", 0.5, 0, 0.5], ["Se", "2m", 0.2703, 0, 0.7685], ["Se", "2n", 0.264, 0.5, 0.2341]], "relaxed_in": "r²SCAN+rVV10", "starting_structure": "a calculated one from the Alexandria database"}, "values": {"gap_slope_with_pressure_meV_per_GPa": -130, "gap_slope_with_log_volume_eV": 5.4, "least_direct_gap_slope_with_log_volume_eV": 4.48, "hydrostatic_bulk_modulus_GPa": 41.5}, "ground_state": {"method": "r²SCAN+rVV10", "program": "dft", "energy_above_hull_meV_per_atom": 115, "band_gap_eV": 0.22, "magnetic_order": "none"}, "notes_on_the_results": {"notes": ["With 1% less and more volume (steps of 0.01 in ln V), and the shape and atoms relaxed, the pressure changes by +0.42 and −0.41 GPa, which is a bulk modulus of 41.5 GPa. Each 1% of volume changes a by 0.41%, b by 0.34% and c by 0.25%, and the angles too.", "The r²SCAN+rVV10 gap changes by −54 meV when squeezed and by +54 meV when stretched, so dE/d ln V is 5.40 eV and dE/dP is −130.2 meV per GPa.", "The least direct gap changes by −45 meV when squeezed and by +44 meV when stretched, so its dE/d ln V is 4.48 eV and its dE/dP is −107.9 meV per GPa.", "The remaining notes are on the crystal's structure and ground state.", "In r²SCAN+rVV10, a gap as narrow as this crystal's is often half the real one, or less."]}, "run_times": {"this_property": ["r²SCAN+rVV10 relaxation in a fixed cell, 7 runs (8 atoms, 144 k-points): from 5 s (1 step) to 28 s (3 steps) on 16 vCPUs, summing to 95 s.", "r²SCAN+rVV10 single point with band energies, 3 runs (8 atoms, 96 k-points, bands at 164 k-points): 6 to 11 s each on 16 vCPUs, summing to 23 s.", "Together these used 31 vCPU-minutes."]}}